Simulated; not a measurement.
{"formula": "Cu3As", "space_group": "Pm-3m", "property": "plasma frequency and Fermi velocity", "method": {"name": "r²SCAN", "program": "The DFT code and BoltzTraP2 26.3.1", "known_error": "In our tests on 28 metals, its plasma frequencies missed the measured ones by 13% in the median and were mostly too high, most of all in the magnets Fe and FeSn, at 1.7 and 2.6 times the measured."}, "notes": ["BoltzTraP2 interpolated the bands from 146 irreducible k-points. The sums over the Fermi surface are at 300 K, without spin–orbit coupling. The plasma frequency is Drude's, unscreened. All electrons are taken to have one mean free path λ, which isn't calculated. Correlations that make electrons heavier are left out."], "caution": "The crystal's structure or ground state is in some doubt; see the notes after the results.", "values": {"plasma_frequency_eV": 7.54, "rms_fermi_velocity_1e5_m_per_s": 10.0, "resistivity_times_mean_free_path_1e-16_ohm_m2": 8.86}, "structure": {"cell": {"a": 3.706}, "sites": [["Cu", "3c", 0, 0.5, 0.5], ["As", "1a", 0, 0, 0]], "relaxed_in": "r²SCAN", "starting_structure": "a calculated one from the Materials Project"}, "ground_state": {"method": "r²SCAN", "program": "dft", "energy_above_hull_meV_per_atom": 46, "magnetic_order": "none"}, "notes_on_the_results": {"notes": ["On their own k-mesh, these sums have 0.27 states per eV and atom at the Fermi level.", "The remaining notes are on the crystal's structure and ground state.", "Another structure of this formula, a measured one (COD 9008266) in space group I-43d, lies 39 meV per atom below the crystal."]}, "run_times": {"this_property": ["r²SCAN single point with band energies, 3 runs (4 atoms, 864 k-points): from 7 s (bands at 70 k-points) to 12 s (bands at 320 k-points) on 4 vCPUs (Intel Xeon), summing to 28 s.", "BoltzTraP2, band interpolation and Boltzmann transport, 2 runs (4 atoms, 3 bands): 8 s (70 irreducible k-points) and 8 s (146 irreducible k-points) on 4 vCPUs (Intel Xeon).", "Together these used 2.9 vCPU-minutes."]}}